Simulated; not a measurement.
{"formula": "Yb2Ni12P7", "space_group": "P-6", "property": "Bader charges", "method": {"name": "r²SCAN, with Bader's analysis of the density", "program": "our DFT code", "known_error": "In our tests on over 100 crystals, our DFT code's and VASP's mean charges of an element differed by 0.01 e in the median, and by about 0.3 e at most, in perchlorates, where our DFT code's match a calculation with all the electrons."}, "notes": ["Sites are numbered by element in the order of the structure's list, and are given only where an element's atoms differ by 0.05 e or more.", "A Bader charge is not an oxidation state: in a salt it's usually smaller, and in an alloy it also counts how the atoms share the space.", "Our own script averages the atoms' charges, and gives any maximum of the density on a bond between two like atoms of a non-metal or metalloid to those atoms.", "Electrons between the atoms, as in an electride, count as an atom's unless the density has a maximum there.", "The values leave out spin–orbit coupling.", "The remaining notes are on the crystal's structure and ground state.", "r²SCAN binds trivalent Yb too weakly, by about 0.6 eV for each Yb atom beyond its usual error, and divalent YbCl₂ by 0.4, in our tests against measurement. It also puts Yb's filled 4f levels too high, which narrows the gap of a compound of divalent Yb or closes it."], "structure": {"cell": {"a": 8.985, "c": 3.629}, "sites": [["Yb", "1a", 0, 0, 0], ["Yb", "1d", "1/3", "2/3", 0.5], ["Ni", "3j", 0.0981, 0.3921, 0], ["Ni", "3j", 0.3925, 0.2136, 0], ["Ni", "3k", 0.0483, 0.7636, 0.5], ["Ni", "3k", 0.544, 0.1187, 0.5], ["P", "1e", "2/3", "1/3", 0], ["P", "3j", 0.0773, 0.6292, 0], ["P", "3k", 0.2604, 0.0395, 0.5]], "relaxed_in": "r²SCAN", "starting_structure": "a calculated one from the Materials Project"}, "values": {"mean_charges_e": {"Yb": 1.46, "Ni": 0.12, "P": -0.62}, "charges_of_unlike_sites_e": {"Ni1": 0.04, "Ni2": 0.09, "Ni3": 0.04, "Ni4": 0.32, "P1": -0.38, "P2": -0.65, "P3": -0.68}, "mean_basin_volumes_Å3": {"Yb": 13.5, "Ni": 10.5, "P": 14.4}}, "ground_state": {"method": "r²SCAN", "program": "our DFT code", "energy_above_hull_meV_per_atom": 0, "magnetic_order": "none"}, "run_times": {"this_property": ["Our DFT code, r²SCAN single point with Bader charges (21 atoms, 504 k-points): 87 s on 16 vCPUs (AMD EPYC)."]}}